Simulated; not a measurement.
{"formula": "GeSe", "space_group": "Pnma", "property": "barrier to an ion's migration", "of": {"ion": "Se", "charge": -2, "mechanism": "vacancy", "path": "the easiest"}, "method": {"name": "HSE06 in a supercell, on paths from nudged elastic bands in the learned potential PET-MAD", "program": "The DFT code, with UPET 0.3.1 and ASE 3.30 for the paths", "known_error": "In our tests on 21 barriers of charged defects in insulators, nearly all of them vacancies, HSE06 missed the measured one by 0.16 eV on average and was too low in 17, where r²SCAN missed by 0.13 eV."}, "notes": ["The barrier is the least energy, above the lowest form of one isolated vacancy, at which the hops that were found join into an endless path. The energy to make the vacancy, its binding to other defects, and zero-point motion are left out.", "The potential's own values and the size corrections come from structures that the learned potential PET-MAD relaxed and DFT didn't. The potential was trained on r²SCAN, and has no notion of charge.", "Each energy has its own size correction, for the strain between the defect and its periodic copies, which the potential finds in a cell of 320 atoms. By a sum over point charges, the charge's interaction with its copies makes the barrier too high by about 0.4 eV divided by the static permittivity, which wasn't calculated.", "HSE06 samples the supercell's whole zone with one special k-point.", "The search follows a limited number of forms and hops, and can miss a lower path.", "Fixed settings of the search for hops, unless a run says otherwise: BFGS relaxes the defect's forms to 0.015 eV/Å or for 150 steps, whichever comes first. A band starts with 5 to 9 images between its ends, and has springs of 1 eV/Å² and the improved tangent. FIRE moves it to 0.3 eV/Å or for 25 steps, and then, with its top image climbing and looser limits for the others, to 0.04 eV/Å or for 80 steps. A band that passes a resting place is split there. A top image that hasn't settled is then moved on its own, by BFGS. A hop is given up if its ends relax to other places, if over 0.12 eV/Å is left on its top image, or if an atom jumps over 2.2 Å between images. In a larger cell BFGS relaxes each form and saddle to 0.01 eV/Å or for 110 steps, with a saddle kept from moving along its band. Any band still running 120 minutes into the search is stopped, and so is any relaxation at 180 minutes.", "Fixed settings of DFT's correction of a hop: it takes up to 10 quasi-Newton steps, which start from the potential's force constants and move no atom over 0.2 Å. They end once the next is predicted to change the energy by under 0.02 eV, or 0.06 after the last that is allowed, and that change is added. A saddle whose first forces reach 0.15 eV/Å (rms) is also tested by a step off it, if any step is left. HSE06 takes its own such steps after the semilocal functional's, from that one's geometry and force constants wherever it has settled the cell.", "The remaining notes are on the crystal's structure and ground state.", "A real form can lie above another if it is made at high pressure or temperature. DFT can also misrank two forms, as r²SCAN puts rutile above anatase, and hcp Co above bcc."], "caution": "Some of these results are doubtful; see the notes after them.", "values": {"barrier_eV": 0.7, "path_crosses_the_crystal": "in the bc plane", "hops_calculated_in_DFT": [{"between": "two Se sites", "length_Å": 3.71, "saddle_above_the_lowest_form_eV": 0.7}], "neighbours_of_the_moving_ion": {"at_the_limiting_saddle": "3 Ge at 2.50 to 2.84 Å, 1 more Ge at 3.38 Å and 6 Se at 3.44 to 3.98 Å", "nearest_other_atom_there": "Ge at 3.51 Å", "nearest_Ge_there_had_they_not_moved": "2.16 to 2.75 Å", "nearest_Ge_when_it_is_on_its_lattice_site": "3 at 2.56 Å"}, "size_correction_in_the_barrier_eV": 0.03, "by_the_learned_potential_alone": {"barrier_eV": 0.57, "energies_along_the_limiting_hop_without_size_correction_eV": [0.01, 0.22, 0.36, 0.54, 0.28, 0.1, 0.14, 0.22, 0.1, 0.01, 0.07, 0.14, 0.07, 0.01], "limiting_hop_bows_by_Å": 0.2}}, "structure": {"cell": {"a": 10.957, "b": 3.798, "c": 4.547}, "sites": [["Ge", "4c", 0.1242, 0.25, 0.1164], ["Se", "4c", 0.3518, 0.25, 0.9896]], "relaxed_in": "r²SCAN+rVV10", "starting_structure": "a measured one from the Crystallography Open Database"}, "ground_state": {"method": "r²SCAN+rVV10", "program": "dft", "energy_above_hull_meV_per_atom": 29, "magnetic_order": "none"}, "notes_on_the_results": {"notes": ["The supercell has 64 atoms and repeats every 11.8 Å, with the crystal's lattice held. The vacancy is made by removing Se²⁻, against a uniform background charge, so no polaron goes with it. Se has covalent bonds here, so a real vacancy may take a lower charge. The lattice is r²SCAN+rVV10's, and HSE06's own could give another barrier. Nothing is added to HSE06 for the dispersion forces that the ground state's method has. The potential has no notion of charge, so its own energies may be those of another charge.", "The path passes a resting place that DFT didn't calculate, and that the potential, on a structure that it alone relaxed, puts within 0.10 eV of the lowest form. If DFT had it lower than that form, the barrier would be higher by the difference.", "In the potential, and before any correction for the cell's size, the limiting hop has a resting place on the way, 0.54 eV below the saddle.", "For comparison, r²SCAN+rVV10 by the DFT code puts the limiting saddle 0.70 eV above the same form of the vacancy, with the same correction for the cell's size, where HSE06 has 0.70.", "On the vacancy as r²SCAN+rVV10 had relaxed it, HSE06 found forces of 0.04 eV/Å (rms), so small that the gain from relaxing was only estimated. On the saddle as r²SCAN+rVV10 had relaxed it, HSE06 found forces of 0.05 eV/Å (rms), and took 1 step, which moved atoms by up to 0.17 Å.", "HSE06's barrier was sought only for the easiest path. In the semilocal functional, the easiest path takes 0.70 eV, and joining hops into one network in all three directions takes 1.07 eV without a size correction, by a calculation that rests partly on structures which only the potential relaxed.", "To the potential this lattice is squeezed, with a mean pressure of 0.9 GPa, which can shift its own values.", "In the supercell the potential has 0.54 eV for the saddle that limits its own easiest path, and on the same structures, with no atom moved, a second potential, PET-OMat, has 0.58 eV.", "The remaining notes are on the crystal's structure and ground state.", "The crystal lies 29 meV per atom above another structure of this formula, one from Alexandria in space group R-3m.", "At its size, the gap in r²SCAN+rVV10 is typically 20 to 40% too narrow, by our tests, and can be under half the real one."]}, "run_times": {"this_property": ["HSE06 single point, 4 runs: from 8 s (8 atoms, 24 k-points) to 2.4 min (63 atoms, 1 k-point, charged cell) on 16 vCPUs, summing to 5.5 min.", "r²SCAN+rVV10 single point, 5 runs: from 7 s (8 atoms, 24 k-points) to 1.9 min (63 atoms, 1 k-point, charged cell) on 4 vCPUs (Intel Xeon), summing to 7.3 min.", "The learned potential PET-MAD, relaxations and nudged elastic bands for a vacancy's hops (63 atoms, at least 4 paths, minima and saddles relaxed again with 319 atoms): 3.5 min on 16 vCPUs (AMD EPYC).", "The learned potential PET-MAD, finite-difference Hessian to precondition DFT's steps, 2 runs (63 atoms): 45 s each on 4 vCPUs (AMD EPYC).", "Together these used 3.0 vCPU-hours."]}}